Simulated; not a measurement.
{"formula": "Sr4InGe3", "space_group": "Pmm2", "property": "plasma frequency and Fermi velocity", "method": {"name": "r²SCAN", "program": "The DFT code and BoltzTraP2 26.3.1", "known_error": "In our tests on 28 metals, its plasma frequencies missed the measured ones by 13% in the median and were mostly too high, most of all in the magnets Fe and FeSn, at 1.7 and 2.6 times the measured."}, "notes": ["BoltzTraP2 interpolated the bands from 990 irreducible k-points. The sums over the Fermi surface are at 300 K, without spin–orbit coupling. The plasma frequency is Drude's, unscreened. All electrons are taken to have one mean free path λ, which isn't calculated. Correlations that make electrons heavier are left out."], "structure": {"cell": {"a": 4.343, "b": 4.842, "c": 11.672}, "sites": [["Sr", "1a", 0, 0, 0], ["Sr", "1b", 0, 0.5, 0.4846], ["Sr", "1c", 0.5, 0, 0.2644], ["Sr", "1d", 0.5, 0.5, 0.7697], ["In", "1a", 0, 0, 0.6961], ["Ge", "1b", 0, 0.5, 0.1977], ["Ge", "1c", 0.5, 0, 0.549], ["Ge", "1d", 0.5, 0.5, 0.0626]], "relaxed_in": "r²SCAN", "starting_structure": "a calculated one, made by putting other elements into a structure from the Materials Project or the Crystallography Open Database and relaxing it with the learned potential PET-OMat"}, "values": {"plasma_frequency_eV": 2.27, "rms_fermi_velocity_1e5_m_per_s": 5.23, "resistivity_times_mean_free_path_1e-16_ohm_m2": 51.9, "lowest_plasma_frequency_eV": 0.56, "highest_plasma_frequency_eV": 3.05, "resistivity_times_mean_free_path_along_best_axis_1e-16_ohm_m2": 27.2, "resistivity_times_mean_free_path_along_worst_axis_1e-16_ohm_m2": 746}, "ground_state": {"method": "r²SCAN", "program": "dft", "energy_above_hull_meV_per_atom": 3, "magnetic_order": "none"}, "notes_on_the_results": {"notes": ["The plasma frequency is 3.05 eV along b, 2.43 along a and 0.56 along c, with a root mean square of 2.27. On their own k-mesh, these sums have 0.22 states per eV and atom at the Fermi level.", "The resistivity times λ is 27.2 × 10⁻¹⁶ Ω m² along b, 50.8 along a and 746 along c, with a harmonic mean of 51.9."]}, "run_times": {"this_property": ["r²SCAN single point with band energies (8 atoms, 192 k-points, bands at 64 k-points): 34 s on 4 vCPUs (AMD EPYC).", "r²SCAN single point with band energies, 5 runs (8 atoms, 192 k-points): from 18 s (bands at 168 k-points) to 42 s (bands at 990 k-points) on 16 vCPUs (AMD EPYC), summing to 2.2 min.", "BoltzTraP2, band interpolation and Boltzmann transport, 4 runs (8 atoms, 5 bands): from 3 s (64 irreducible k-points) to 7 s (990 irreducible k-points) on 4 vCPUs, summing to 17 s.", "r²SCAN single point with band energies (8 atoms, 192 k-points, bands at 320 k-points): 21 s on 16 vCPUs (AMD EPYC).", "Together these used 44 vCPU-minutes."]}}